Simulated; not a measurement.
{"formula": "HfAlSi", "space_group": "Cmcm", "property": "orbital make-up of the electronic states", "method": {"name": "r²SCAN, with Löwdin's projections of the states", "program": "our DFT code", "known_error": "In our tests on 61 crystals, our DFT code and VASP agreed within 0.05 eV on a centre and 1 point on a share nine times in ten, but another choice of orbitals often changes a share by 10 to 60% of itself, and typically moves a centre by 0.1 eV, or by 0.3 for an early metal's d and 0.7 for a metal's p."}, "notes": ["Our DFT code projects the states on free atoms' orbitals, made orthogonal by Löwdin's method, and our own script averages over energy, so counts and shares are approximate.", "A shell's centre is the mean energy of the middle 80% of its filled states, over all its element's atoms, and its marks are the means around their 10% and 90% points. Its count includes its share of the bonds, so a formally empty shell has one too.", "Energies are from the Fermi level, and states are counted down to −17 eV. A shell may have gaps between its marks, so its centre is a mean and needn't be a level. Weight in a distant band can pull a mark far out, and the centre too.", "Densities of states are of both spins, and are converged to about 5%, except beside narrow peaks and in dips. Those at the Fermi level are averaged over about 0.1 eV, so beside a steep edge they take in its tail.", "The rest of the states lies in shells that aren't named, such as most elements' outer s, or in no orbital, as between the atoms. Most metals' empty p shells aren't projected on, so their neighbours' counts and shares take in part of that weight.", "These states are calculated without spin–orbit coupling, which would split Hf 5d."], "structure": {"cell": {"a": 3.841, "b": 14.154, "c": 3.732}, "sites": [["Hf", "4c", 0, 0.0917, 0.25], ["Al", "4c", 0, 0.7499, 0.25], ["Si", "4c", 0, 0.4357, 0.25]], "relaxed_in": "r²SCAN", "starting_structure": "a calculated one from the Alexandria database"}, "values": {"filled_shells": {"Hf 5d": {"electrons_per_atom": 3.4, "centre_eV": -2.66, "lower_mark_eV": -7.0, "upper_mark_eV": -0.5}, "Al 3p": {"electrons_per_atom": 2.1, "centre_eV": -3.37, "lower_mark_eV": -8.0, "upper_mark_eV": -0.7}, "Si 3p": {"electrons_per_atom": 2.7, "centre_eV": -3.81, "lower_mark_eV": -7.9, "upper_mark_eV": -1.6}}, "states_at_the_fermi_level_per_eV_per_atom": 0.4, "mean_states_per_eV_per_atom_in_ranges_from_the_fermi_level": {"−1.5 to 0 eV": 0.45, "−0.3 to 0 eV": 0.43, "0 to 0.3 eV": 0.41, "0 to 1.5 eV": 0.3}, "shares_at_the_fermi_level_percent": {"Hf 5d": 61, "Al 3p": 22, "Si 3p": 7, "the rest": 11}, "states_at_the_fermi_level_per_eV_per_atom_of_its_element": {"Hf 5d": 0.73, "Al 3p": 0.26, "Si 3p": 0.084}}, "ground_state": {"method": "r²SCAN", "program": "our DFT code", "energy_above_hull_meV_per_atom": 88, "magnetic_order": "none"}, "notes_on_the_results": {"notes": ["Within 1.5 eV of the Fermi level the density of states, per eV and atom and averaged over about 0.1 eV, is highest (0.65) at the lower end of that range. Within 1.5 eV of the Fermi level it is lowest (0.21) at +0.95 eV."]}, "run_times": {"this_property": ["Our DFT code, r²SCAN single point with density of states (6 atoms, 10×10×10 k-mesh, 18×18×18 k-mesh for the density of states): 22 s on 16 vCPUs (AMD EPYC)."]}}